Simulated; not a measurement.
{"material": "amorphous Ge₁₆Te₈₄", "family": "infrared chalcogenide glasses", "design": {"base": "Te", "second": "Ge", "second_percent": 16, "third": null, "third_percent": 0, "fourth": null, "fourth_percent": 0}, "nominal_atomic_percent": {"Ge": 16.0, "Te": 84.0}, "method": "A learned potential (a NEP) cooled 6 melts of about 100 atoms (starting temperature 1200 K) at 0.7 K/ps, under 0.3 GPa, and another, PET-MAD, annealed them. r²SCAN+rVV10 then relaxed each glass's atoms and volume at 0 K. The melts were cooled under a load, which was chosen to bring six trial glasses near their measured densities. So fast a quench leaves more disorder than a real glass has, and the composition may really crystallise or unmix. The cells were relaxed in r²SCAN+rVV10 at one k-point, without spin, first by VASP and then more tightly by our DFT code, which moved a cell's atoms by up to 1.21 Å. The density, the neighbours, the spectrum and HSE06's levels are our DFT code's, of the cells as it left them. The moduli, the formation energy and any dielectric constant are VASP's, of the cells as VASP had left them. A cell counts as relaxed if no force is over 0.15 eV/Å. A learned potential proposes how the ions follow a strain or a field, and directions in which it slides are pinned. That can leave one cell's modulus a fifth too high. The moduli are Voigt's averages, an upper bound. Neighbours are counted within 0.4 Å of the sum of their covalent radii but not across four-membered rings, and their means are over the atoms. The mean bond length averages each kind of bond's median. The formation energy is from the elements' crystals and molecules, whose runs had their own cutoff and k-meshes, with no correction. The electrons' responses are plain r²SCAN's. The spectrum is our DFT code's, of independent electrons on a 2×2×2 mesh, with the empty bands raised by HSE06's shift. Tauc's line is fitted where α is 100,000 to 400,000 per cm. The index is at 1550 nm, from that spectrum alone. The index leaves out the defects' absorption, below the Tauc gap or under 0.25 eV in r²SCAN. A nearly gapless cell's index can be a fifth from the others'. The gap between a cell's HSE06 levels is left out where its gap at Γ in r²SCAN+rVV10 is under 0.25 eV, as such a cell may have a lower state with spin. In plain r²SCAN the gap of the one cell whose HSE06 gap is given is 0.32 eV at Γ, but 0.13 eV on the spectrum's mesh, so a gap at Γ can overstate a cell's band gap.", "check_against_measurements": {"summary": "Against measurements on chalcogenide films and glasses, this method's mean error, and its root-mean-square error in a change, were: density 3% low and 4% (32 cases, and 1 with no value); Young's modulus 14% low and 20% (32 cases); index 7% high and 11% (18 cases); dielectric constant κ 4% high and 24% (8 cases, and 2 with no value); Tauc gap 22% low and 29% (27 cases). Over amorphous materials of all sorts, they were 1% high and 2% for 50 bond lengths, and 1% high and 13% for 53 coordination numbers. Between like materials the Tauc gap did no better than predicting no change. There were too few cases to judge dielectric constant κ. No formation energy or thermal conductivity was compared. The check didn't have our DFT code's relaxation, spectra and levels, so the errors with those are untested.", "properties": {"density": {"bar": "met", "least_change_taken_as_resolved": "10%"}, "Young's modulus": {"bar": "missed, with an error in a change of 20%, against a bar of 13% and 44% for predicting no change", "least_change_taken_as_resolved": "22%"}, "refractive index": {"bar": "missed, with an error in a change of 11%, against a bar of 3.5% and 22% for predicting no change", "least_change_taken_as_resolved": "13%"}, "mean bond length": {"bar": "missed, with an error in a change of 2.7% among films, against a bar of 2% and 22% for predicting no change", "least_change_taken_as_resolved": "4%"}, "mean coordination number": {"bar": "missed, with an error in a change of 13% (15% among films), against a bar of 10% and 69% for predicting no change", "least_change_taken_as_resolved": "17%"}}, "failed": {"Tauc gap, between like materials": "an error in a change of 29%, against a bar of 9% and 24% for predicting no change"}}, "density_g_per_cm3": {"mean": 5.496, "standard_error": 0.04, "cells": 6}, "youngs_modulus_gpa": null, "refractive_index": {"mean": 4.462, "standard_error": 0.113, "cells": 6}, "tauc_gap_ev": {"mean": 0.619, "standard_error": 0.046, "cells": 6}, "mean_coordination": {"mean": 2.463, "standard_error": 0.019, "cells": 6}, "mean_bond_length_angstrom": {"mean": 2.731, "standard_error": 0.005, "cells": 6}, "formation_energy_ev_per_atom": {"mean": 0.091, "standard_error": 0.003, "cells": 6}, "reuss_lower_bound_on_youngs_modulus_gpa": null, "neighbours": {"Ge": {"Ge": {"number": 0.042, "median_distance_angstrom": 2.506}, "Te": {"number": 3.771, "median_distance_angstrom": 2.63}}, "Te": {"Ge": {"number": 0.718, "median_distance_angstrom": 2.63}, "Te": {"number": 1.488, "median_distance_angstrom": 2.829}}}, "spectrum": {"note": "Near and below the gap it includes the defect states that so fast a quench leaves. There one cell's transition can dominate, and so coarse a mesh can exaggerate it. Points that those lowest transitions dominate are left out.", "photon_energy_ev": [0.1, 1.1, 1.6, 2.1, 2.6, 3.1, 3.6], "epsilon_2": [0.0, 7.787, 14.652, 17.862, 17.029, 14.316, 11.17]}, "each_cells_hse06_gap_between_levels_at_gamma_ev": [null, null, null, 0.502, null, null], "hse06_shift_of_the_spectrum_ev": 0.276, "each_cells_refractive_index": [4.043, 4.773, 4.455, 4.537, 4.234, 4.706], "notes_on_the_results": {"why_null": "Values of youngs_modulus_gpa and reuss_lower_bound_on_youngs_modulus_gpa that aren't known to be sound are left out.", "remarks": ["Cell 1 gave no response to a field. As VASP had left it, its gap in r²SCAN is under 0.25 eV, which is too narrow for a finite field.", "Cell 2 gave no response to a field. As VASP had left it, its gap in r²SCAN is under 0.25 eV, which is too narrow for a finite field.", "Cell 3 gave no response to a field. As VASP had left it, its gap in r²SCAN is under 0.25 eV, which is too narrow for a finite field.", "Cell 4 gave no response to a field. As VASP had left it, its gap in r²SCAN is under 0.25 eV, which is too narrow for a finite field.", "HSE06's highest filled and lowest empty levels at Γ may be a defect's.", "HSE06's shift is how much further apart it puts the six levels on each side of the gap, on average, than r²SCAN does.", "Tauc's line is fitted to the cells' mean r²SCAN spectrum of independent electrons, raised by HSE06's shift, where α is 100,000 to 400,000 cm⁻¹.", "The cells that have a spectrum have a mean density of 5.496 g/cm³.", "These cells' mean spectrum absorbs at the index's wavelength (α is about 40,000 cm⁻¹), so that figure is the real part."]}, "run_times": ["melt and quench on a learned NEP in LAMMPS, and an anneal on PET-MAD-S 1.6, 6 runs (100 atoms): 954 to 1,397 s each on 4 vCPUs (AMD EPYC).", "r²SCAN+rVV10 relaxation in our DFT code, 6 runs (100 atoms): 109 to 358 s each on 8 vCPUs (AMD EPYC, Intel Xeon).", "r²SCAN optical spectrum and HSE06 levels in our DFT code, 6 runs (100 atoms): 144 to 311 s each on 16 vCPUs (AMD EPYC, Intel Xeon)."]}